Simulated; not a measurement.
{"formula": "Ca2Pd4Sn3", "space_group": "Cmce", "property": "electric field gradients and quadrupole couplings", "method": {"name": "r²SCAN", "program": "our DFT code", "known_error": "In our tests on 74 crystals, 83 quadrupole couplings of various elements lay typically 10% from the measured ones, and within 25% four times in five, though small ones can be far off."}, "notes": ["The gradients are for atoms at rest. Vzz is the tensor's principal value of largest size. A coupling is the size of eQVzz/h, for the isotope's tabulated quadrupole moment Q (Stone, IAEA, INDC(NDS)-0833, 2021). A site's number counts its element's sites in the structure's order.", "Spin–orbit coupling is left out, which can move the gradients at and beside Sn. In our tests it moved some heavy elements' by next to nothing, and Bi's in Bi₂Se₃ by over half."], "caution": "Some of these results are doubtful; see the notes after them.", "values": {"sites": {"Ca": {"Vzz_1e21_V_per_m2": 1.89, "asymmetry": 0.08, "Vzz_axis": "at 85° to its shortest bond (to Pd)", "isotope": "43Ca", "quadrupole_coupling_size_MHz": 1.86, "highest_NQR_line_MHz": 0.399}, "Pd1": {"Vzz_1e21_V_per_m2": 9.54, "asymmetry": 0.18, "isotope": "105Pd", "quadrupole_coupling_size_MHz": 152, "highest_NQR_line_MHz": 45.4}, "Pd2": {"Vzz_1e21_V_per_m2": -2.28, "asymmetry": 0.2, "isotope": "105Pd", "quadrupole_coupling_size_MHz": 36.4, "highest_NQR_line_MHz": 10.8}, "Sn1": {"Vzz_1e21_V_per_m2": 8.03, "asymmetry": 0.51}, "Sn2": {"Vzz_1e21_V_per_m2": -11.9, "asymmetry": 0.67}}}, "structure": {"cell": {"a": 6.13, "b": 16.363, "c": 7.443}, "sites": [["Ca", "8f", 0, 0.0992, 0.4115], ["Pd", "8e", 0.25, 0.4276, 0.25], ["Pd", "8f", 0, 0.1691, 0.0163], ["Sn", "4a", 0, 0, 0], ["Sn", "8e", 0.25, 0.2608, 0.25]], "relaxed_in": "r²SCAN", "starting_structure": "a calculated one from the Open Quantum Materials Database"}, "ground_state": {"method": "r²SCAN", "program": "our DFT code", "energy_above_hull_meV_per_atom": 12, "magnetic_order": "none"}, "notes_on_the_results": {"notes": ["Among the atoms of Ca, Vzz lies along 2 different directions.", "The gradient at Pd1 and Pd2 is what is left of large parts that cancel. In our repeats of gradients over 0.3 × 10²¹ V/m² that passed our other checks, our DFT code's and VASP's sizes differed by over a quarter at 3 of 36 sites of Pd and 12 of 55 of Pt.", "At Pd1, Pd2, Sn1 and Sn2, a coarser mesh of k-points may change the gradient by up to a quarter, or by 0.04 × 10²¹ V/m² where it is small."]}, "run_times": {"this_property": ["Our DFT code, r²SCAN single point with electric field gradients, 2 runs (18 atoms): 14 s (240 k-points) and 34 s (576 k-points) on 16 vCPUs (AMD EPYC)."]}}